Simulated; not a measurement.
{"formula": "Ba4Th3PuN8", "space_group": "R-3m", "property": "relaxed structure and formation energy", "method": {"name": "r²SCAN", "program": "dft", "known_error": "On compounds of Pa to Cm in our tests, with or without rVV10, it missed over 50 measured formation enthalpies by 0.07 to 0.08 eV per atom and 147 volumes by 2.2% on average."}, "notes": ["A learned potential took the relaxation's first steps, and DFT finished it. No distortion of lower symmetry was looked for, except any that an order of spins or orbitals brings, so the crystal may be unstable against one.", "The values with spin–orbit coupling rest on a further run, with no atom moved and the spins started along c. All the others leave it out. With Pa to Cm we haven't tested the coupling's effect on the formation energy against measurement, and it can differ much between functionals and between programs.", "The hull is built from a list of measured and predicted phases of these elements, in the same method. Most of those were relaxed by a learned potential and then loosely by DFT, which in a few left the potential's cell as it was.", "In our tests the cohesive energies of Th to Cm missed by up to 1 eV per atom.", "The density takes Pu's mass number as 244.", "A label such as Ba1 counts that element's sites, in the structure's order.", "The formation energy is relative to bcc Ba, fcc Th, distorted δ-Pu (not its usual form, antiferromagnetic in r²SCAN, unlike the real metal) and N₂ molecules.", "Our list of phases has no other structure of this formula, so none was compared.", "A partly filled 5f shell has several states in r²SCAN, and a calculation can end in one that is up to 0.1 eV per atom above the lowest, with another gap and another ranking of the magnetic orders. In our tests, r²SCAN's volumes for metals with moments on plutonium ran from 6% too small to 10% too large.", "The moments on plutonium are the spins alone, without the orbital moment, which opposes the spin and is usually as large or larger. The real moments on plutonium, and their order, may be quite different, and in many such metals they vanish.", "Thorium and plutonium have no stable isotopes, so this crystal is radioactive.", "r²SCAN can give a metal moments that are too large, or that the real one lacks, and can choose the wrong order."], "caution": "Some of these results are doubtful; see the notes after them.", "values": {"formation_energy_eV_per_atom": -1.321, "energy_above_hull_meV_per_atom": 47, "cohesive_energy_eV_per_atom": 5.54, "band_gap_eV": 0.0, "states_at_fermi_level_per_eV_per_atom": 0.01, "unenhanced_sommerfeld_coefficient_mJ_per_K2_per_mol_of_atoms": 0.02, "density_g_per_cm3": 8.54, "volume_Å3_per_atom": 19.47, "magnetic_order": "ferromagnetic", "kind_of_order_is_decided_in_this_method": false, "net_moment_μB_per_formula_unit": 4.0, "formation_energy_with_spin_orbit_eV_per_atom": -1.334, "band_gap_with_spin_orbit_eV": 0.0, "states_at_fermi_level_with_spin_orbit_per_eV_per_atom": 0.02, "dimensions_of_bonding": 3, "is_polar": false, "nearest_neighbours_Å": {"Pu–N": 2.45, "Th–N": 2.49, "Ba–N": 2.91}, "neighbours": {"Ba1": "6 N at 2.96 Å [BaN₆ octahedron, angles 80 to 100°]", "Ba2": "6 N (4 at 2.91 and 2 at 2.92 Å) [BaN₆ octahedron, angles 78 to 102°]", "Th": "6 N (2 at 2.49 and 4 at 2.51 Å), 4 Th at 3.74 Å and 2 Pu at 3.74 Å [ThN₆ octahedron, angles 81 to 99°]", "Pu": "6 N at 2.45 Å and 6 Th at 3.74 Å [PuN₆ octahedron, angles 83 to 97°]", "N1": "3 Th at 2.49 Å and 3 Ba at 2.92 Å", "N2": "1 Pu at 2.45 Å, 2 Th at 2.51 Å and 3 Ba (2 at 2.91 and 1 at 2.96 Å)"}, "shortest_distances_of_other_pairs_Å": {"Ba–Ba": 3.74, "Ba–Th": 3.87, "Ba–Pu": 3.87}, "lowest_mixture_of_other_formulas": [{"formula": "BaThN2", "space_group": "P6_3/mmc", "share_of_atoms": 0.75, "formation_energy_eV_per_atom": -1.425, "structure_is_from": "the Materials Project"}, {"formula": "BaPuN2", "space_group": "P6_3/mmc", "share_of_atoms": 0.25, "formation_energy_eV_per_atom": -1.197, "structure_is_by_analogy": true}], "energy_above_that_mixture_meV_per_atom": 47}, "structure": {"cell": {"a": 7.488, "c": 19.243}, "sites": [["Ba", "3a", 0, 0, 0], ["Ba", "9e", 0.5, 0, 0], ["Th", "9d", 0.5, 0, 0.5], ["Pu", "3b", 0, 0, 0.5], ["N", "6c", 0, 0, 0.231], ["N", "18h", 0.1631, 0.8369, 0.5642]], "relaxed_in": "r²SCAN", "before_relaxation": {"source": "a calculated one from the Alexandria database", "space_group": "R-3m", "cell": {"a": 7.487, "c": 19.311}, "sites": [["Ba", "3a", 0, 0, 0], ["Ba", "9e", 0.5, 0, 0], ["Th", "9d", 0.5, 0, 0.5], ["Pu", "3b", 0, 0, 0.5], ["N", "6c", 0, 0, 0.229], ["N", "18h", 0.1582, 0.8418, 0.5614]]}}, "notes_on_the_results": {"notes": ["The states at the Fermi level are averaged over about 0.1 eV. The mesh of k-points doesn't resolve so few, so they and the Sommerfeld coefficient are only rough.", "Through its 6 N, Ba1 shares edges with 6 Ba and 6 Th, and corners with 6 Pu. Through its 6 N, Ba2 shares edges with 6 Ba, 4 Th and 2 Pu, and corners with 6 Th. Through its 6 N, Th shares edges with 6 Ba, 4 Th and 2 Pu, and corners with 6 Ba. Through its 6 N, Pu shares edges with 6 Ba and 6 Th, and corners with 6 Ba.", "The magnetic order is undecided, since the lowest states are too close to rank with confidence.", "It has no gap, as the valence and conduction bands overlap, by at least 0.03 eV. DFT can miss strong correlation in the 5f bands of plutonium, so the real states at the Fermi level may be quite different.", "With spin–orbit coupling it has no gap, as the valence and conduction bands, of both spins together, touch. Without it there is none, as they overlap by at least 0.03 eV.", "Its bands, in r²SCAN, touch or overlap only slightly, and that functional can close a real gap."]}, "run_times": {"relaxation_and_ground_state": ["The learned potential PET-OMat, first guess at the structure, which DFT may not use (16 atoms): 6 s on 4 vCPUs (AMD EPYC).", "r²SCAN single point (16 atoms, 3×3×3 k-mesh, spin-polarised): 63 s on 4 vCPUs (Intel Xeon).", "r²SCAN single point, 8 runs (spin-polarised): from 11 s (16 atoms, 162 k-points, light settings) to 7.5 min (32 atoms, 392 k-points) on 16 vCPUs, summing to 15 min.", "r²SCAN relaxation (16 atoms, 5×5×5 k-mesh, spin-polarised, 9 steps): 2.2 min on 16 vCPUs (Intel Xeon).", "r²SCAN single point with band energies, 4 runs (16 atoms, 784 k-points, spin-polarised): from 35 s (bands at 7 k-points) to 2.6 min (bands at 3 k-points) on 16 vCPUs, summing to 5.6 min.", "r²SCAN single point with density of states (16 atoms, 4×4×4 k-mesh, 8×8×8 k-mesh for the density of states, spin-polarised): 41 s on 16 vCPUs (Intel Xeon).", "r²SCAN+SOC single point with density of states (16 atoms, 4×4×4 k-mesh, 8×8×8 k-mesh for the density of states): 4.0 min on 16 vCPUs (Intel Xeon).", "r²SCAN+SOC single point with band energies (16 atoms, 4×4×4 k-mesh, bands at 14 k-points): 53 s on 16 vCPUs (AMD EPYC).", "Together these used 7.6 vCPU-hours."]}}